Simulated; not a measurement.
{"formula": "Ca3Al2Si3O12", "space_group": "Ia-3d", "property": "the electronic and static permittivities, Born charges and optical vibrations at Γ", "method": {"name": "the dielectric response, starting from the crystal as relaxed in revPBE", "program": "our DFT code", "run_in": "revPBE", "as_run": ["Our DFT code calculated the response to a field and the vibrations at Γ by perturbation theory in revPBE, for the relaxed crystal."], "by_quantity": ["birefringence: revPBE, of the electrons alone, at long wavelengths; in size", "refractive index: revPBE, of the electrons alone, at long wavelengths"], "in_general": "Perturbation theory gives the electronic permittivity and, except in most magnets, the Born charges. Where it can't take the ground state's functional, another stands in. Harmonic vibrations give the ions' part. Against measurements, r²SCAN's electronic permittivity was typically 5% off (HSE06's 2%), at worst 31% high or 66% low, and the top frequency 3%. Across 120 crystals, r²SCAN's static permittivity was typically 4% off below 20, and 21% above. Our DFT code gives the electrons' response and force constants. A repeat uses VASP. Our own scripts take slopes where runs give only forces or Berry phases, impose symmetry and sum rules, find the modes, and apply Gonze and Lee's formulas."}, "notes": ["Our DFT code calculated the response to a field and the vibrations at Γ by perturbation theory in revPBE, for the relaxed crystal."], "structure": {"cell": {"a": 12.047}, "sites": [["Ca", "24c", 0.125, 0, 0.25], ["Al", "16a", 0, 0, 0], ["Si", "24d", 0.375, 0, 0.25], ["O", "96h", 0.038, 0.0442, 0.6516]], "relaxed_in": "revPBE", "starting_structure": "a measured one from the Crystallography Open Database"}, "values": {"electronic_permittivity": 3.22, "static_permittivity": 10.1, "refractive_index": 1.793, "birefringence": 0, "lowest_optical_vibration_at_Γ_in_cm⁻¹": 134, "highest_vibration_at_Γ_without_the_longitudinal_shift_in_cm⁻¹": 949, "highest_vibration_at_Γ_with_the_longitudinal_shift_in_cm⁻¹": 949}, "notes_on_the_results": {"notes": ["Electronic permittivity ε∞, with the ions held: 3.22. Well below the gap and above the vibrations, the mean gives a refractive index of 1.793.", "Born charges in e, as means over directions: Ca +2.43 (principal values +2.08, +2.46 and +2.74), Al +3.23 (principal values +2.85, +3.42 and +3.42), Si +3.13, O −1.93 (principal values −2.54, −1.68 and −1.57).", "Static permittivity, with the ions free and the cell held: 10.1. Of the 6.88 that the ions add to the mean, 2.25 comes from the vibration at 401 cm⁻¹ (kinetic energy 53% Al, 30% O and 14% Ca), 1.25 from that at 355 cm⁻¹ (47% Al and 44% O) and 0.72 from that at 165 cm⁻¹ (39% O, 34% Ca, 14% Al and 13% Si). The lowest vibration that adds 0.1 or more is at 134 cm⁻¹ (77% Ca, 11% O and 11% Al), and adds 0.56. The polar vibrations' mean frequency, weighted by what each adds and taken over inverse squares, is 255 cm⁻¹.", "Optical vibrations at Γ, without the longitudinal shift, run from 134 to 949 cm⁻¹, and number 237. The lowest one's kinetic energy is 77% Ca, 11% O and 11% Al, and the highest one's 60% O and 40% Si. With the field that a long polar wave brings, the polar vibrations reach 941 cm⁻¹ at most, so the highest frequency is still the 949 of one that isn't polar."]}, "run_times": {"this_calculation": ["Our DFT code, revPBE DFPT Γ-point phonons, permittivity and Born charges with their ground state (80 atoms, 3×3×3 k-mesh, 3×3×3 k-mesh for the density and further k-points of its own for the field's response): 2.5 min on 16 vCPUs (AMD EPYC)."]}}